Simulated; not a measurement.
{"formula": "Mg3MnN4", "space_group": "Pmn2_1", "property": "Bader charges", "method": {"name": "r²SCAN, with Bader's analysis of the density", "program": "our DFT code", "known_error": "In our tests on over 100 crystals, our DFT code's and VASP's mean charges of an element differed by 0.01 e in the median, and by about 0.3 e at most, in perchlorates, where our DFT code's match a calculation with all the electrons."}, "notes": ["Sites are numbered by element in the order of the structure's list, and are given only where an element's atoms differ by 0.05 e or more.", "A Bader charge is not an oxidation state: in a salt it's usually smaller, and in an alloy it also counts how the atoms share the space.", "Our own script averages the atoms' charges, and gives any maximum of the density on a bond between two like atoms of a non-metal or metalloid to those atoms.", "Electrons between the atoms, as in an electride, count as an atom's unless the density has a maximum there.", "The remaining notes are on the crystal's structure and ground state.", "r²SCAN can give a metal moments that are too large, or that the real one lacks, and can choose the wrong order."], "caution": "The crystal's structure or ground state is in some doubt; see the notes after the results.", "values": {"mean_charges_e": {"Mg": 1.7, "Mn": 1.68, "N": -1.69}, "charges_of_unlike_sites_e": {"N1": -1.7, "N2": -1.66, "N3": -1.71}, "mean_basin_volumes_Å3": {"Mg": 5.3, "Mn": 7.8, "N": 18.0}}, "structure": {"cell": {"a": 6.526, "b": 5.679, "c": 5.161}, "sites": [["Mg", "2a", 0, 0.1509, 0], ["Mg", "4b", 0.2468, 0.3283, 0.4987], ["Mn", "2a", 0, 0.825, 0.4902], ["N", "2a", 0, 0.1156, 0.593], ["N", "2a", 0, 0.8205, 0.1586], ["N", "4b", 0.2215, 0.6819, 0.5949]], "relaxed_in": "r²SCAN", "starting_structure": "a calculated one from the Alexandria database"}, "ground_state": {"method": "r²SCAN", "program": "our DFT code", "energy_above_hull_meV_per_atom": 137, "magnetic_order": "ferromagnetic"}, "notes_on_the_results": {"notes": ["The remaining notes are on the crystal's structure and ground state.", "Without a U, r²SCAN may turn an insulating nitride with moments into a metal: in our tests HSE06 opened a gap of over 0.3 eV in 12 of 40 such metals."]}, "run_times": {"this_property": ["Our DFT code, r²SCAN single point with Bader charges (16 atoms, 512 k-points, spin-polarised): 73 s on 16 vCPUs (AMD EPYC)."]}}